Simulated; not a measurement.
{"formula": "Fr3Am(PO4)2", "space_group": "P-3m1", "property": "effective masses", "method": {"name": "r²SCAN without spin–orbit coupling or phonons, as the bare bands' conductivity masses, averaged over each edge's carriers at 300 K", "program": "The DFT code and BoltzTraP2 26.3.1"}, "notes": ["A carrier's mass is the harmonic mean over directions.", "The distance to the next band is the least at one k-point, among the states within 0.1 eV of the edge.", "The masses are averaged over magnetic domains.", "The moments are held in their order, which a real crystal may have lost at 300 K. Another order, even of nearly the same energy, can halve or double a heavy mass.", "Values are capped at 50 mₑ. A heavier mass is only rough, and the interpolation's noise can make it far too light.", "In reality an actinide's 5f bands are much changed by spin–orbit coupling and by correlation, which are left out, so the figures for any edge that is made of them are only a rough guide.", "The remaining notes are on the crystal's structure and ground state.", "Nearly all the compounds of Am and Fr from which the hull is built are copies of like elements' compounds, so a missing competing phase is likelier than usual.", "A partly filled 5f shell has several states in r²SCAN, and a calculation can end in one that is up to 0.1 eV per atom above the lowest, with another gap and another ranking of the magnetic orders. In our tests against measurement, r²SCAN bound trivalent americium too weakly, by about 0.8 eV for each Am atom, and tetravalent by 0.4. So it can make americium divalent where it really isn't.", "The ground state's moments on americium are the spins alone, without the orbital moments that spin–orbit coupling brings. In trivalent americium, the usual kind, the orbital moment cancels the spin, so americium may really have no moment.", "r²SCAN puts the filled 5f levels of americium too high and the empty ones too low, so the real gap may be much wider than r²SCAN's, as it was by 1.5 to 2 eV in our tests of three dioxides.", "With spin–orbit coupling a gap in r²SCAN is usually too narrow, so it needn't be nearer the real one than the gap without.", "r²SCAN can choose the wrong magnetic order, or give one to a crystal that really has none."], "caution": "Some of these results are doubtful; see the notes after them.", "structure": {"cell": {"a": 5.966, "c": 8.664}, "sites": [["Fr", "1a", 0, 0, 0], ["Fr", "2d", "1/3", "2/3", 0.2344], ["Am", "1b", 0, 0, 0.5], ["P", "2d", "1/3", "2/3", 0.708], ["O", "2d", "1/3", "2/3", 0.884], ["O", "6i", 0.1916, 0.8084, 0.6475]], "relaxed_in": "r²SCAN", "starting_structure": "a guess, made by putting other elements into another crystal's structure, with its cell estimated from like compounds, by learned potentials and a fit to DFT's volumes"}, "values": {"electron_mass_mₑ": "over 50", "electron_masses_by_direction_mₑ": {"in the ab plane": 34, "along c": "over 50"}, "electron_density_of_states_mass_mₑ": 16, "effective_density_of_conduction_states_at_300_K_per_cm3": 1.6e+21, "distance_to_the_next_conduction_band_of_its_spin_eV": 2.4, "hole_mass_mₑ": 28, "hole_masses_by_direction_mₑ": {"in the ab plane": 18, "along c": "over 50"}, "hole_density_of_states_mass_mₑ": 17, "effective_density_of_valence_states_at_300_K_per_cm3": 1.8e+21, "distance_to_the_next_valence_band_of_its_spin_eV": 0.0}, "ground_state": {"method": "r²SCAN", "program": "dft", "energy_above_hull_meV_per_atom": 0, "magnetic_order": "antiferromagnetic", "kind_of_order_is_decided_in_this_method": false}, "notes_on_the_results": {"notes": ["Electrons: 33.7 mₑ in the ab plane and 2400 along c, with a harmonic mean of 50. Their density-of-states mass, with all bands and valleys, is 15.7 mₑ. At the edge's own wavevector, the next band of its spin lies 2.54 eV higher. Among the states within 0.1 eV of the edge, that vertical distance falls to about 2.40 eV.", "Holes: 18.4 mₑ in the ab plane and 4500 along c, with a harmonic mean of 27.6. Their density-of-states mass, with all bands and valleys, is 17.3 mₑ. At the edge's own wavevector, the next band of its spin lies 0.09 eV lower. Among the states within 0.1 eV of the edge, that vertical distance falls to zero.", "The gap of these bands, 0.84 eV, is well under HSE06's, 3.54, so their edges may be other states than the real ones, or have other shapes.", "The magnetic cell is twice as large as the crystal's primitive cell. That folds the bands, so the next band can be the same one, brought from another wavevector.", "The remaining notes are on the crystal's structure and ground state.", "The magnetic order is undecided, since the lowest states are too close to rank with confidence.", "The gap depends on the order: in r²SCAN and on the same k-points, another state, with a net moment of 6.0 μB per formula unit, has a gap that is 0.08 eV narrower.", "The ground state's band edges weren't searched for again with spin–orbit coupling, so its gap with that may be too wide."], "on_the_method": {"known_error": "We have no test on magnets or on bands as narrow as its electrons' and holes', whose masses depend strongly on the functional, and whose real carriers often hop as small polarons."}}, "run_times": {"this_property": ["r²SCAN single point with band energies, 5 runs (28 atoms, 144 k-points, spin-polarised): from 2.5 min (bands at 2 k-points) to 7.7 min (bands at 320 k-points) on 16 vCPUs (Intel Xeon), summing to 24 min.", "BoltzTraP2, band interpolation and Boltzmann transport (28 atoms, 10 bands, 144 irreducible k-points): 3 s on 4 vCPUs (AMD EPYC).", "Together these used 6.4 vCPU-hours."]}}